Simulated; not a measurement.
{"formula": "Pd2Pt5Si3", "space_group": "Cmc2_1", "property": "Bader charges", "method": {"name": "r²SCAN, with Bader's analysis of the density", "program": "our DFT code", "known_error": "In our tests on over 100 crystals, our DFT code's and VASP's mean charges of an element differed by 0.01 e in the median, and by about 0.3 e at most, in perchlorates, where our DFT code's match a calculation with all the electrons."}, "notes": ["Sites are numbered by element in the order of the structure's list, and are given only where an element's atoms differ by 0.05 e or more.", "A Bader charge is not an oxidation state: in a salt it's usually smaller, and in an alloy it also counts how the atoms share the space.", "Our own script averages the atoms' charges, and gives any maximum of the density on a bond between two like atoms of a non-metal or metalloid to those atoms.", "Electrons between the atoms, as in an electride, count as an atom's unless the density has a maximum there.", "The values leave out spin–orbit coupling."], "values": {"mean_charges_e": {"Pd": -0.06, "Pt": -0.88, "Si": 1.5}, "charges_of_unlike_sites_e": {"Pt1": -0.72, "Pt2": -0.77, "Pt3": -1.08, "Pt4": -0.69, "Pt5": -1.13, "Si1": 1.27, "Si2": 1.64, "Si3": 1.6}, "mean_basin_volumes_Å3": {"Pd": 15.4, "Pt": 18.5, "Si": 8.2}}, "structure": {"cell": {"a": 3.894, "b": 23.633, "c": 6.422}, "sites": [["Pd", "4a", 0, 0.0267, 0], ["Pd", "4a", 0, 0.3295, 0.1481], ["Pt", "4a", 0, 0.0985, 0.3954], ["Pt", "4a", 0, 0.2003, 0.9488], ["Pt", "4a", 0, 0.2164, 0.3908], ["Pt", "4a", 0, 0.3808, 0.5609], ["Pt", "4a", 0, 0.4497, 0.1765], ["Si", "4a", 0, 0.1102, 0.7791], ["Si", "4a", 0, 0.2807, 0.6802], ["Si", "4a", 0, 0.4578, 0.8008]], "relaxed_in": "r²SCAN", "starting_structure": "a calculated one from the Alexandria database"}, "ground_state": {"method": "r²SCAN", "program": "our DFT code", "energy_above_hull_meV_per_atom": 58, "magnetic_order": "none"}, "run_times": {"this_property": ["Our DFT code, r²SCAN single point with Bader charges (20 atoms, 360 k-points): 70 s on 16 vCPUs (Intel Xeon)."]}}